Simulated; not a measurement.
{"formula": "CaCrZr2N4", "space_group": "Cmcm", "property": "band gap", "method": {"name": "HSE06, without phonons or spin–orbit coupling", "program": "dft", "known_error": "In our tests HSE06 left no gap in two magnets that are measured to have one of about 1 eV or more."}, "notes": ["The calculation keeps the crystal's symmetry, so it could miss a gap that needs orbitals or charges to order, or atoms to pair.", "The remaining notes are on the crystal's structure and ground state.", "r²SCAN can give a metal moments that are too large, or that the real one lacks, and can choose the wrong order."], "caution": "The crystal's structure or ground state is in some doubt; see the notes after the results.", "values": {"band_gap_eV": 0.0}, "structure": {"cell": {"a": 3.234, "b": 11.148, "c": 11.208}, "sites": [["Ca", "4c", 0, 0.101, 0.25], ["Cr", "4c", 0, 0.8338, 0.25], ["Zr", "8f", 0, 0.3696, 0.0428], ["N", "4a", 0, 0, 0], ["N", "4c", 0, 0.4264, 0.25], ["N", "8f", 0, 0.2656, 0.616]], "relaxed_in": "r²SCAN", "starting_structure": "a calculated one from the Alexandria database"}, "ground_state": {"method": "r²SCAN", "program": "dft", "energy_above_hull_meV_per_atom": 139, "band_gap_eV": 0.0, "magnetic_order": "antiferromagnetic"}, "notes_on_the_results": {"notes": ["The valence and conduction bands overlap, by at least 0.40 eV.", "The remaining notes are on the crystal's structure and ground state.", "Without a U, r²SCAN may turn an insulating nitride with moments into a metal: in our tests HSE06 opened a gap of over 0.3 eV in 12 of 40 such metals."]}, "run_times": {"this_property": ["HSE06 single point with band energies (16 atoms, 96 k-points, bands at 7 k-points, spin-polarised): 82 s on 16 vCPUs (AMD EPYC).", "PBEsol+U single point, 6 runs (16 atoms, 12 k-points, spin-polarised): 6 to 16 s each on 4 vCPUs (Intel Xeon), summing to 74 s.", "PBEsol+U search for the lowest filling of the orbitals (16 atoms, 12 k-points, spin-polarised, light settings): 14 s on 4 vCPUs (Intel Xeon).", "HSE06 single point (16 atoms, 96 k-points, spin-polarised): 2.1 min on 16 vCPUs (Intel Xeon).", "Together these used 61 vCPU-minutes."]}}